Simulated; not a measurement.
{"formula": "BaCaZnTe3", "space_group": "Cmcm", "property": "Seebeck coefficient against doping and temperature", "of": {"carriers": "electrons"}, "method": {"name": "Boltzmann equation at a constant relaxation time, on HSE06's bands with spin–orbit coupling, as our own script fitted them to its levels and r²SCAN's", "program": "The DFT code and BoltzTraP2 26.3.1", "known_error": "In our only tests with gaps over 1 eV in r²SCAN, on three oxides and TiCoSb, whose gaps reach 2.2 eV, it fell short of all 14 measured coefficients, typically by a third. Our checks add no k-points between the lines that a note describes, so a value can occasionally be off by several times what they show, above all where many bands cross near an edge, as in a supercell."}, "notes": ["Each mass is that of one parabolic band with as many electrons and the same conductivity or Seebeck coefficient.", "The values without an axis are for grains of all orientations side by side.", "While one sign of carrier conducts, the coefficient depends on how the relaxation time changes with energy, and not on its length. The second set of values has scattering in proportion to the density of states, which in doped crystals missed measurements by more, nearly always falling short, and sometimes had the wrong sign.", "Doping only moves the Fermi level in the static crystal's bands, which is crude at 10²¹ per cm³. Phonon drag and polarons are left out, and whether the crystal can be so doped or so heated isn't calculated.", "The remaining notes are on the crystal's structure and ground state.", "The gap in r²SCAN+rVV10 is typically 20 to 30% too narrow, by our tests.", "With spin–orbit coupling a gap in r²SCAN+rVV10 is usually too narrow, so it needn't be nearer the real one than the gap without."], "structure": {"cell": {"a": 4.499, "b": 14.931, "c": 11.73}, "sites": [["Ba", "4c", 0, 0.2498, 0.25], ["Ca", "4a", 0, 0, 0], ["Zn", "4c", 0, 0.5374, 0.25], ["Te", "4c", 0, 0.9302, 0.25], ["Te", "8f", 0, 0.36, 0.5671]], "relaxed_in": "r²SCAN+rVV10", "starting_structure": "a calculated one from the Open Quantum Materials Database"}, "values": {"net_doping_per_cm3": [1e+18, 1e+19, 1e+20, 1e+21], "seebeck_coefficient_microvolt_per_K": {"300 K": [-384, -196, -61, null], "600 K": [-477, -283, -117, null], "900 K": [-538, -342, -166, null]}, "seebeck_coefficient_with_scattering_by_density_of_states_microvolt_per_K": {"300 K": [-338, -154, -33, null], "600 K": [-424, -231, -67, null], "900 K": [-474, -278, -100, null]}, "seebeck_coefficient_by_axis_microvolt_per_K": {"a": {"300 K": [-385, -197, -63, null], "600 K": [-481, -286, -123, null], "900 K": [-545, -349, -174, null]}, "b": {"300 K": [-384, -195, -58, null], "600 K": [-473, -278, -108, null], "900 K": [-528, -332, -153, null]}, "c": {"300 K": [-382, -193, -57, null], "600 K": [-470, -275, -105, null], "900 K": [-522, -326, -145, null]}}, "conductivity_over_relaxation_time_1e18_per_ohm_m_s": {"300 K": [0.077, 0.77, 7.1, null], "600 K": [0.074, 0.74, 6.9, null], "900 K": [0.07, 0.7, 6.6, null]}, "conductivity_over_relaxation_time_by_axis_1e18_per_ohm_m_s": {"a": {"300 K": [0.15, 1.5, 14, null], "600 K": [0.14, 1.4, 14, null], "900 K": [0.14, 1.4, 13, null]}, "b": {"300 K": [0.046, 0.46, 4.1, null], "600 K": [0.043, 0.43, 3.9, null], "900 K": [0.04, 0.39, 3.6, null]}, "c": {"300 K": [0.039, 0.39, 3.4, null], "600 K": [0.036, 0.36, 3.2, null], "900 K": [0.033, 0.32, 2.9, null]}}, "undoped_seebeck_coefficient_microvolt_per_K": {"900 K": -341}, "undoped_seebeck_coefficient_with_scattering_by_density_of_states_microvolt_per_K": {"900 K": -680}, "undoped_seebeck_coefficient_by_axis_microvolt_per_K": {"a": {"900 K": -580}, "b": {"900 K": -126}, "c": {"900 K": null}}, "undoped_conductivity_over_relaxation_time_1e18_per_ohm_m_s": {"900 K": 8.7e-05}, "undoped_conductivity_over_relaxation_time_by_axis_1e18_per_ohm_m_s": {"a": {"900 K": 0.00015}, "b": {"900 K": 5.7e-05}, "c": {"900 K": 5.5e-05}}, "undoped_carriers_of_each_sign_per_cm3": {"900 K": 810000000000000.0}, "fermi_level_above_the_conduction_band_bottom_eV": {"300 K": [-0.05, 0.02, 0.17, null], "600 K": [-0.16, -0.03, 0.16, null], "900 K": [-0.29, -0.1, 0.13, null]}, "conductivity_mass_in_electron_masses": {"300 K": [0.36, 0.37, 0.39, null], "600 K": [0.38, 0.38, 0.41, null], "900 K": [0.4, 0.4, 0.43, null]}, "seebeck_mass_in_electron_masses": {"300 K": [0.43, 0.43, 0.45, null], "600 K": [0.44, 0.44, 0.47, null], "900 K": [0.47, 0.48, 0.51, null]}, "highest_power_factor_over_relaxation_time_1e10_W_per_m_K2_s": {"300 K": 3.8, "600 K": 12, "900 K": 22}, "doping_at_that_power_factor_per_cm3": {"300 K": 5e+20, "600 K": 5e+20, "900 K": 4e+20}, "seebeck_coefficient_at_that_power_factor_microvolt_per_K": {"300 K": -36, "600 K": -65, "900 K": -94}, "with_a_coefficient_of_at_least_100_microvolt_per_K": {"highest_power_factor_over_relaxation_time_1e10_W_per_m_K2_s": {"300 K": 3.3, "600 K": 9.6, "900 K": 22}, "doping_at_that_power_factor_per_cm3": {"300 K": 3e+19, "600 K": 1e+20, "900 K": 4e+20}, "seebeck_coefficient_at_that_power_factor_microvolt_per_K": {"300 K": -131, "600 K": -100, "900 K": -101}}, "gap_of_these_bands_eV": 1.73}, "ground_state": {"method": "r²SCAN+rVV10", "program": "dft", "energy_above_hull_meV_per_atom": 18, "magnetic_order": "none"}, "notes_on_the_results": {"notes": ["The bands are r²SCAN's, corrected by a fit to HSE06's own levels at 36 k-points. Near the edges the fit misses a point that is left out of it by about 3 meV, on average.", "The bands have a gap of 1.73 eV, against a gap of 1.43 eV in r²SCAN with spin–orbit coupling.", "Within 0.3 eV of their bottom, the conduction bands have minima at the zone-boundary point k = (0, 1, 0) (one valley). Here k is in the reciprocal axes of the conventional cell. Valleys with a barrier of under 15 meV between them count as one. Where two bands cross, the interpolation can make the crossing look like a valley.", "The sums count the calculated bands' states within 1.2 eV of the band edges, with BoltzTraP2's limit on the Fermi function's argument (fd._FD_XMAX) set to 60. For the second set, our script finds the mean squared velocity at each energy in bins of 0.005 meV, on up to eight randomly shifted k-meshes.", "BoltzTraP2 interpolated the bands from 219 k-points that symmetry leaves distinct, and misses further points near the edges by about 1 meV. The crystal's lattice planes lie up to 11.7 Å apart, so each k-point near a band edge was put on a line of 12 across the zone, at right angles to those planes. As a check, the sums were repeated with lines of half as many, and with a Fourier series that is smoother from one line to the next, each time with other random shifts. That changes the given tables of Seebeck coefficients and conductivities by 2% or less, with a coefficient's size taken as at least 86 μV/K and at most 500. Any that it changes by over 5%, or doesn't give, is null, as is an axis's coefficient wherever its conductivity is. So is any mass or power factor that rests on one, or itself changes by over 10%, or whose best doping isn't settled.", "The undoped values hang on the gap, and the coefficient above all on the assumption that electrons and holes have the same relaxation time. At 900 K they hold only for a perfect crystal, since a real one's defects can outnumber so few carriers. At 300 and 600 K so few carriers cross the gap that they aren't given.", "A Seebeck coefficient is also null where the Fermi level would lie over 0.5 eV beyond the gap, which wasn't calculated.", "The highest power factor is sought among the dopings of 10¹⁷ to 10²¹ per cm³ that give the coefficient the carriers' own sign, and leave the Fermi level within 0.5 eV of the gap. At 300, 600 and 900 K its coefficient is under 100 μV/K in size, so the carriers' own conduction of heat would leave a poor thermoelectric."]}, "run_times": {"this_property": ["r²SCAN single point, 2 runs (12 atoms): 14 s (24 k-points) and 20 s (120 k-points) on 4 vCPUs (AMD EPYC).", "r²SCAN single point with band energies (12 atoms, 24 k-points, bands at 49 k-points): 10 s on 16 vCPUs (AMD EPYC).", "r²SCAN single point with band energies (12 atoms, 24 k-points, bands at 8 k-points): 13 s on 4 vCPUs (AMD EPYC).", "r²SCAN+SOC single point with band energies, 4 runs (12 atoms, 24 k-points): from 18 s (bands at 6 k-points) to 62 s (bands at 28 k-points) on 16 vCPUs (Intel Xeon), summing to 2.8 min.", "Gaussian-process model of a hybrid's correction to the bands, 3 runs: 1 to 2 s each on 4 vCPUs (AMD EPYC), summing to 4 s.", "HSE06+SOC single point with band energies, 3 runs (12 atoms, 12 k-points, light settings): from 83 s (bands at 9 k-points) to 2.2 min (bands at 12 k-points) on 32 vCPUs (Intel Xeon), summing to 5.2 min.", "r²SCAN+SOC single point with band energies, 2 runs (12 atoms, 24 k-points): 61 s (bands at 57 k-points) and 69 s (bands at 58 k-points) on 16 vCPUs (Intel Xeon).", "BoltzTraP2, band interpolation and Boltzmann transport, 3 runs (12 atoms, 10 bands): from 12 s (219 irreducible k-points) to 15 s (166 irreducible k-points) on 4 vCPUs (AMD EPYC), summing to 39 s.", "BoltzTraP2, band interpolation and search for valleys (12 atoms, 10 bands, 110 irreducible k-points): 4 s on 4 vCPUs (AMD EPYC).", "Together these used 4.2 vCPU-hours."]}}